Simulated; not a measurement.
{"formula": "SrV2O6", "space_group": "C2/c", "property": "phonon spectrum", "method": {"name": "harmonic phonons by finite displacements in r²SCAN", "program": "The DFT code for the forces and phonopy 4.13 for the interpolation, with our own scripts for the force constants and sums", "known_error": "In our tests of r²SCAN on insulators without moments, the highest optical frequency at Γ, without any longitudinal shift, was typically 1.3% from the measured one (91 crystals) and the entropy at 298 K 1.2% (62), with nine in ten within about 6 and 4%, but one soft polar mode was 30% too low."}, "notes": ["The force constants are from frozen waves at 9 distinct wavevectors, on a superlattice that is at least 15 Å across. One further wave was calculated apart, and the interpolation doesn't use it.", "The LO–TO splitting is from Born charges and ε∞ found by perturbation theory with r²SCAN.", "The optical frequencies at Γ are without the shift of the longitudinal modes.", "The sums over the modes are given whether or not the crystal survives to each temperature, and leave out anharmonicity and thermal expansion.", "An instability between the calculated wavevectors could be missed, as could a weak one to a uniform strain.", "The Debye temperature is that of a Debye spectrum with the same mean frequency, and can lie far from the usual one, which rests on the sound waves.", "A negative frequency is an imaginary one.", "Wavevectors q are in the reciprocal axes of the conventional cell.", "The remaining notes are on the crystal's structure and ground state.", "In our tests on thirteen oxides of pentavalent V, the gap in r²SCAN was from 13% narrower than the measured one to 30% wider, and more often wider."], "caution": "Some of these results are doubtful; see the notes after them.", "values": {"has_imaginary_modes": null, "highest_frequency_cm-1": 1035, "optical_frequencies_at_gamma_cm-1": [22, 59, 63, 65, 74, 82, 83, 90, 118, 118, 142, 154, 166, 191, 194, 200, 204, 228, 231, 235, 243, 245, 246, 283, 284, 309, 330, 338, 352, 356, 359, 369, 378, 386, 411, 506, 532, 587, 588, 657, 661, 824, 832, 885, 913, 918, 919, 956, 959, 983, 986], "highest_longitudinal_frequency_at_gamma_cm-1": 1035, "frequencies_at_zone_boundary_cm-1": {"q = (1/2, 1/2, 0)": [18, 31, 32, 47, 52, 64, 67, 78, 80, 103, 116, 121, 138, 152, 165, 172, 182, 193, 198, 201, 233, 235, 236, 237, 241, 247, 284, 285, 315, 323, 345, 346, 356, 361, 370, 374, 389, 402, 511, 530, 587, 589, 658, 661, 832, 832, 902, 913, 926, 937, 955, 973, 994, 1019], "q = (1, 0, 0)": [24, 30, 41, 51, 58, 63, 74, 103, 110, 116, 117, 128, 149, 154, 157, 161, 186, 186, 195, 198, 228, 235, 240, 245, 248, 248, 286, 286, 318, 321, 341, 352, 354, 361, 368, 375, 380, 392, 520, 530, 586, 590, 658, 661, 824, 838, 886, 897, 930, 950, 969, 969, 978, 1031], "q = (1/2, 1/2, 1/2)": [25, 48, 50, 54, 65, 74, 83, 85, 121, 123, 125, 133, 145, 147, 176, 177, 186, 188, 206, 207, 213, 215, 237, 238, 239, 243, 294, 297, 299, 302, 349, 352, 353, 358, 375, 378, 385, 388, 534, 535, 557, 557, 796, 798, 820, 833, 894, 914, 914, 940, 969, 975, 980, 987], "q = (0, 0, 1/2)": [35, 35, 42, 42, 62, 62, 80, 80, 91, 91, 132, 132, 145, 145, 185, 185, 187, 187, 207, 207, 212, 212, 236, 236, 242, 242, 295, 295, 300, 300, 347, 347, 358, 358, 381, 381, 393, 393, 536, 536, 556, 556, 793, 793, 842, 842, 908, 908, 922, 922, 971, 971, 977, 977], "q = (1, 0, 1/2)": [46, 46, 56, 56, 74, 74, 119, 119, 120, 120, 128, 128, 153, 153, 175, 175, 181, 181, 208, 208, 212, 212, 236, 236, 240, 240, 294, 294, 306, 306, 345, 345, 361, 361, 375, 375, 380, 380, 534, 534, 557, 557, 799, 799, 814, 814, 900, 900, 936, 936, 966, 966, 994, 994]}, "dispersion_cm-1": {"(ζ, 0, 0)": {"ζ = 0": [0, 0, 0, 22, 59, 63, 66, 74, 82, 83, 90, 118, 118, 149, 154, 166, 191, 194, 204, 220, 231, 235, 241, 243, 245, 246, 284, 286, 309, 330, 339, 352, 356, 359, 370, 378, 386, 411, 512, 532, 587, 588, 657, 661, 824, 832, 913, 918, 919, 956, 959, 967, 986, 997], "ζ = 1/2*": [21, 27, 35, 39, 56, 64, 72, 76, 95, 99, 106, 122, 127, 153, 156, 164, 182, 196, 198, 214, 232, 232, 236, 240, 247, 250, 286, 287, 312, 327, 339, 352, 354, 359, 370, 375, 387, 400, 516, 530, 586, 590, 657, 661, 825, 835, 903, 904, 926, 952, 969, 969, 973, 1017], "ζ = 1": [24, 30, 41, 51, 58, 63, 74, 103, 110, 116, 117, 128, 149, 154, 157, 161, 186, 186, 195, 198, 228, 235, 240, 245, 248, 248, 286, 286, 318, 321, 341, 352, 354, 361, 368, 375, 380, 392, 520, 530, 586, 590, 658, 661, 824, 838, 886, 897, 930, 950, 969, 969, 978, 1031]}, "(0, ζ, 0)": {"ζ = 0": [0, 0, 0, 22, 59, 65, 69, 74, 82, 83, 90, 118, 118, 142, 161, 166, 194, 197, 200, 204, 228, 231, 238, 245, 246, 259, 283, 284, 309, 330, 338, 352, 356, 359, 369, 378, 386, 416, 506, 532, 587, 588, 657, 661, 832, 839, 885, 918, 919, 932, 956, 983, 986, 1034], "ζ = 1/2*": [-18, 34, 41, 51, 62, 66, 67, 87, 96, 102, 107, 121, 125, 142, 168, 168, 188, 192, 198, 201, 230, 235, 238, 241, 242, 257, 283, 285, 315, 324, 345, 347, 358, 359, 368, 376, 384, 404, 511, 531, 587, 588, 658, 661, 829, 838, 885, 911, 930, 942, 953, 975, 986, 1033], "ζ = 1": [24, 30, 41, 51, 58, 63, 74, 103, 110, 116, 117, 128, 149, 154, 157, 161, 186, 186, 195, 198, 228, 235, 240, 245, 248, 248, 286, 286, 318, 321, 341, 352, 354, 361, 368, 375, 380, 392, 520, 530, 586, 590, 658, 661, 824, 838, 886, 897, 930, 950, 969, 969, 978, 1031]}, "(0, 0, ζ)": {"ζ = 0": [0, 0, 0, 22, 59, 63, 65, 74, 83, 86, 90, 118, 118, 148, 154, 166, 191, 194, 200, 204, 228, 231, 235, 243, 245, 246, 284, 286, 309, 330, 347, 352, 356, 359, 369, 378, 386, 411, 506, 532, 587, 588, 661, 824, 832, 848, 913, 918, 919, 942, 956, 959, 983, 986], "ζ = 1/4": [15, 26, 38, 44, 55, 71, 80, 82, 91, 106, 108, 112, 135, 149, 163, 164, 182, 188, 196, 198, 230, 233, 238, 240, 241, 245, 287, 291, 304, 320, 350, 350, 355, 358, 373, 382, 385, 404, 511, 537, 569, 580, 718, 820, 837, 846, 912, 915, 916, 934, 962, 963, 980, 985], "ζ = 1/2": [35, 35, 42, 42, 62, 62, 80, 80, 91, 91, 132, 132, 145, 145, 185, 185, 187, 187, 207, 207, 212, 212, 236, 236, 242, 242, 295, 295, 300, 300, 347, 347, 358, 358, 381, 381, 393, 393, 536, 536, 556, 556, 793, 793, 842, 842, 908, 908, 922, 922, 971, 971, 977, 977]}}, "density_of_states": {"bin_width_cm-1": 100, "percent_of_modes": [16, 20, 16, 18, 1, 7, 1, 2, 5, 12, 1]}, "mean_frequency_cm-1": 385, "mean_frequency_by_element_cm-1": {"Sr": 130, "V": 405, "O": 421}, "debye_temperature_of_the_mean_frequency_K": 739, "widest_gap_cm-1": 90, "branch_groups": [{"branches": 26, "range_cm-1": [0, 259], "kinetic_energy_percent": {"O": 55, "V": 23, "Sr": 22}}, {"branches": 4, "range_cm-1": [283, 330], "kinetic_energy_percent": {"O": 89}}, {"branches": 4, "range_cm-1": [338, 362], "kinetic_energy_percent": {"O": 83, "V": 16}}, {"branches": 4, "range_cm-1": [368, 416], "kinetic_energy_percent": {"O": 91}}, {"branches": 4, "range_cm-1": [506, 590], "kinetic_energy_percent": {"O": 50, "V": 50}}, {"branches": 12, "range_cm-1": [657, 1035], "kinetic_energy_percent": {"O": 77, "V": 23}}], "zero_point_energy_meV_per_atom": 71.7, "vibrational_free_energy_meV_per_atom": {"50 K": 71, "100 K": 68, "200 K": 56, "298 K": 35, "600 K": -61, "1000 K": -243}, "vibrational_entropy_J_per_K_mol_atoms": {"50 K": 3.1, "100 K": 7.8, "200 K": 16.3, "298 K": 23.0, "600 K": 37.5, "1000 K": 49.4}, "isochoric_heat_capacity_J_per_K_mol_atoms": {"50 K": 4.6, "100 K": 9.4, "200 K": 15.2, "298 K": 18.4, "600 K": 22.5, "1000 K": 24.0}, "isochoric_specific_heat_at_298_K_J_per_g_K": 0.579, "mean_on_site_force_constant_N_per_m": {"Sr": 113, "V": 788, "O": 255}, "rms_displacement_along_one_axis_at_298_K_Å": null, "rms_displacement_along_one_axis_at_0_K_Å": null, "rms_displacement_by_axis_at_298_K_Å": null}, "structure": {"cell": {"a": 10.845, "b": 10.483, "c": 5.916, "beta": 109.01}, "sites": [["Sr", "4e", 0, 0.1231, 0.25], ["V", "8f", 0.2013, 0.4263, 0.2308], ["O", "8f", 0.1366, 0.0597, 0.6651], ["O", "8f", 0.1408, 0.4942, 0.45], ["O", "8f", 0.1598, 0.2757, 0.2019]], "relaxed_in": "r²SCAN", "starting_structure": "a calculated one from the Alexandria database"}, "ground_state": {"method": "r²SCAN", "program": "dft", "energy_above_hull_meV_per_atom": 22, "magnetic_order": "none"}, "notes_on_the_results": {"notes": ["No mode is imaginary at the wavevectors that were calculated. Between them the interpolation dips to 22i cm⁻¹ in a few modes, which is probably its own error. Calculated directly at q = (0, 2/5, 0), where it gave 21i, the lowest mode is 9 cm⁻¹. At its other dips, calculated directly, the lowest mode is 6 cm⁻¹ at q = (0, 0, 1/8).", "The zone's boundary is listed only where a wave doubles the cell. The softest mode there has 39% of its kinetic energy on V, 34% on O and 26% on Sr. O moves furthest.", "The displacements are unsettled and may be far off, and the sums at 50 to 200 K are less sure than the rest, since they rest on the longest waves, which the interpolation makes too soft.", "A mode at Γ or on the zone's boundary is too soft, beside the calculation's noise, to be sure of its frequency or that it's real.", "The dispersion's lines are in the reciprocal axes of the conventional cell, and run from Γ up to the wave that doubles the primitive cell. A point with * is interpolated, which is least sure for the lowest branches, and can make a real mode imaginary. At ζ = 0 the longitudinal modes have their shift for that direction. Here the interpolation may well make the lowest modes too soft.", "The remaining notes are on the crystal's structure and ground state.", "The crystal lies 22 meV per atom above another structure of this formula, a measured one (COD 1540209) in space group Pnma."]}, "run_times": {"this_property": ["r²SCAN single point, 6 runs (18 atoms): from 17 s (36 k-points) to 29 s (48 k-points) on 4 vCPUs (AMD EPYC), summing to 2.1 min.", "r²SCAN single point, 220 runs: from 10 s (18 atoms, 4×4×4 k-mesh) to 87 s (108 atoms, 8 k-points) on 16 vCPUs, summing to 2.4 h.", "r²SCAN DFPT permittivity and Born charges with their ground state (18 atoms, 36 k-points, further k-points of its own for the field's response): 12 s on 16 vCPUs (AMD EPYC).", "phonopy, phonon spectrum and thermal properties from given force constants, 2 runs (18 atoms): 8 to 15 s each on 4 vCPUs.", "r²SCAN single point, 137 runs: from 13 s (36 atoms, 32 k-points) to 3.4 min (144 atoms, 9 k-points) on 16 vCPUs, summing to 2.0 h.", "r²SCAN single point, 2 runs (18 atoms): 25 s (60 k-points) and 28 s (72 k-points) on 4 vCPUs (Intel Xeon).", "phonopy, phonon density of states from given force constants (18 atoms): 3 s on 4 vCPUs (AMD EPYC).", "phonopy, phonon dispersion from given force constants (18 atoms): 2 s on 4 vCPUs (AMD EPYC).", "Together these used 71 vCPU-hours."]}}